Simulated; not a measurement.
{"material": "amorphous Si₄₆B₃₃H₂₁ at 2.183 g/cm³", "nominal_atomic_percent": {"B": 33.0, "H": 21.0, "Si": 46.0}, "how_its_cells_were_made": "Learned potentials (NEPs) cooled 6 melts of about 117 atoms (starting temperature 2200 to 2500 K) at 4.7 to 5.4 K/ps, at the stated density. Of several coolings of each, the amorphous one of lowest energy was annealed by the learned potential PET-MAD. The amorphous ones were 6 from NEP89. VASP, in r²SCAN+rVV10 without spin, then relaxed each glass's atoms at 0 K. Springs hindered gas molecules from forming while it was hot. The density is an input. So fast a quench leaves far more dangling bonds than a real film has, and the composition may really crystallise or unmix.", "cell": "Number 4 of 6. One cell's values scatter about the glass's.", "atoms_in_the_cell": {"B": 39, "H": 25, "Si": 55}, "structure": {"method": "A learned potential's quench, last relaxed in r²SCAN+rVV10 by our DFT code.", "cubic_cell_side_angstrom": 11.485, "positions_angstrom": {"B": [[10.54, 6.02, 3.77], [10.6, 8.17, 6.43], [8.68, 3.09, 10.24], [7.83, 1.94, 4.87], [2.86, 10.28, 8.37], [3.13, 8.38, 10.5], [8.42, 4.63, 9.35], [7.39, 5.62, 10.36], [9.8, 5.14, 0.31], [5.02, 2.32, 4.9], [6.17, 0.29, 6.53], [7.28, 1.7, 6.54], [7.11, 0.74, 3.85], [0.39, 10.67, 3.4], [6.54, 2.94, 5.54], [3.4, 8.63, 8.73], [7.1, 3.81, 10.21], [9.54, 3.41, 0.24], [8.58, 4.38, 1.32], [1.93, 7.73, 9.35], [8.26, 5.93, 0.43], [2.37, 11.11, 9.85], [6.44, 2.35, 3.86], [1.78, 8.97, 8.06], [6.08, 11.24, 4.87], [7.61, 0.31, 5.51], [4.76, 0.71, 5.54], [0.97, 10.24, 10.48], [1.18, 10.45, 8.76], [9.9, 4.32, 10.26], [1.44, 8.56, 10.87], [0.59, 8.92, 9.38], [7.82, 3.04, 0.28], [2.54, 9.92, 11.2], [9.12, 5.88, 10.38], [5.33, 0.95, 3.85], [0.07, 2.65, 7.79], [3.68, 9.95, 9.88], [5.53, 1.94, 6.56]], "H": [[6.51, 3.07, 2.92], [7.94, 2.0, 7.49], [10.96, 8.55, 9.22], [5.34, 2.19, 0.82], [0.14, 10.84, 11.07], [0.95, 7.91, 0.24], [2.84, 10.26, 0.82], [4.9, 10.16, 9.95], [10.34, 2.64, 0.66], [7.44, 2.01, 0.73], [0.49, 11.19, 8.07], [4.66, 0.67, 2.9], [8.14, 6.96, 1.01], [8.89, 8.25, 8.86], [8.51, 11.02, 5.64], [6.23, 10.17, 4.24], [6.67, 4.08, 5.83], [3.44, 10.92, 7.46], [6.2, 3.31, 9.62], [10.72, 5.68, 0.81], [8.95, 2.05, 9.59], [9.64, 6.86, 9.94], [4.98, 2.36, 7.54], [6.02, 11.02, 7.44], [2.5, 0.8, 9.92]], "Si": [[9.14, 8.94, 7.56], [3.72, 3.6, 4.23], [8.8, 9.07, 3.12], [1.85, 10.28, 4.74], [6.87, 8.44, 6.85], [2.87, 0.47, 6.11], [6.86, 7.78, 3.0], [1.9, 2.51, 6.97], [0.52, 0.67, 2.05], [3.63, 3.8, 10.21], [1.05, 4.64, 1.6], [8.06, 11.24, 2.45], [3.14, 3.71, 2.05], [1.3, 5.83, 8.71], [9.89, 0.19, 1.07], [3.07, 4.36, 7.97], [5.76, 8.76, 4.86], [5.05, 7.65, 8.1], [0.24, 5.31, 5.23], [2.08, 6.72, 5.7], [9.27, 0.47, 10.37], [6.66, 4.68, 0.54], [9.66, 7.48, 4.84], [7.7, 9.07, 10.79], [3.68, 9.09, 3.76], [10.9, 6.36, 7.32], [4.46, 7.37, 0.1], [11.08, 0.65, 4.6], [10.42, 3.71, 6.49], [9.68, 9.32, 0.74], [4.34, 5.07, 0.55], [0.14, 2.78, 3.07], [1.48, 3.46, 11.12], [7.8, 6.5, 5.95], [0.6, 6.7, 2.66], [2.84, 6.97, 3.52], [2.31, 1.75, 0.96], [4.11, 6.0, 6.68], [5.08, 8.77, 1.85], [0.1, 3.87, 9.38], [11.22, 8.94, 2.41], [7.41, 11.01, 9.45], [1.54, 3.37, 4.85], [9.35, 11.16, 8.19], [5.57, 0.05, 10.67], [10.85, 1.03, 7.04], [6.51, 10.32, 0.92], [8.87, 5.09, 7.46], [6.95, 5.68, 3.99], [1.02, 8.69, 6.27], [9.05, 4.75, 3.22], [4.63, 5.67, 4.4], [6.26, 7.22, 10.07], [4.3, 1.83, 11.29], [9.63, 2.73, 4.5]]}}, "density": {"method": "It's an input.", "g_per_cm3": 2.18}, "pressure": {"method": "The static pressure at that density, in r²SCAN+rVV10 by our DFT code.", "known_error": "It was within 1.5 GPa of VASP's in 19 films. It depends on the quench, and isn't a prediction of a deposited film's stress.", "gpa": 3.0}, "thermal_conductivity": {"method": "Calculated by the harmonic theory of Allen and Feldman, in r²SCAN+rVV10 without spin, by our plane-wave PAW DFT code. That relaxed the cell's atoms again at its volume, to 0.003 eV/Å, and found its force constants by perturbation theory, at 500 eV and the k-point (¼, ¼, ¼). They were interpolated to 4×4×4 wavevectors, with the long-ranged forces of the Born charges. A mode's diffusivity sums its couplings to the others by the heat flux, and we gave that sum's delta function a Gaussian's standard deviation of 1.5 meV, which is four spacings of the lower half of the modes. The modes have Bose–Einstein statistics, and the structure is frozen at every temperature. Anharmonicity, the long free paths of sound waves, any electrons' heat and a film's interfaces are left out.", "known_error": "It failed its check, and can read far too low. For 17 films of silicon nitride, silicon and carbon at room temperature, it gave a median 0.7 of the measured value, and 0.4 to 1.0 for eight in ten. It told them apart no better than one constant does. Hydrogenated silicon came out at a third of the measured value, and a bulk diamond-like carbon at under a tenth. Three carbon films read 0.8 to 1.5 at room temperature, and 0.4 to 0.9 at 100 K.", "cautions": ["Some of these results are doubtful; see the notes after them."], "at_300_k_w_per_m_k": 0.588, "along_x_y_and_z_at_300_k_w_per_m_k": [0.681, 0.522, 0.56], "by_temperature_w_per_m_k": {"100 K": 0.36, "150 K": 0.467, "200 K": 0.528, "250 K": 0.565, "300 K": 0.588, "400 K": 0.614, "500 K": 0.628, "600 K": 0.636}, "notes_on_the_results": {"cautions": ["In this cell, halving or doubling the Gaussian changes the value at 100 K by 17%."]}}, "dielectric_response": {"method": "Perturbation theory in r²SCAN+rVV10 by our DFT code, on a shifted 2×2×2 mesh, with the ions' part from the harmonic modes at Γ. One soft mode can dominate that part in a cell.", "known_error": "These weren't checked against measurements, and defect levels in a quenched cell's gap can inflate them. In 16 cells the electronic constant was a median 7% above that of a method in VASP, and the static one 11%.", "electronic_dielectric_constant": 16.5, "static_dielectric_constant": 19.8, "mean_born_charges_e": {"B": -0.4, "H": -0.5, "Si": 0.51}}, "run_times": ["r²SCAN+rVV10 relaxation, perturbation theory with a field and Allen–Feldman sums in our DFT code (119 atoms): 973 s on 16 vCPUs (AMD EPYC)."]}